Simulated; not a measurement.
{"film": "amorphous InGaZnO₄", "defect": "an oxygen vacancy", "method": "Plane-wave PAW DFT in VASP 6.6.1, with the potentials In_d, Ga_d_GW, Zn, O and H, at 450 eV, in a periodic amorphous cell of about 72 metal atoms, made self-consistent at the one k-point (¼, ¼, ¼). Each run begins with a rough one in PBEsol, which in a charged cell gives a BRMIX warning, as it starts from neutral atoms. Every run is a single point at a structure that r²SCAN relaxed in our DFT code, in a cell that a learned potential had quenched. A defect's structure is a minimum from a search about one site. It needn't be the lowest there, nor its charge the stable one. The cell has one defect for about 100 O, and a uniform background cancels any charge. Its O are matched to the perfect film's by the least movement, which also names any vacant site, and a distance from the defect is from the nearest of that site and its H. r²SCAN and LAK are meta-GGAs, and HSE06 is a screened hybrid. A quadrupole coupling, as NMR sees it, is C_Q = eQV_zz/h, where V_zz is the largest principal value in size of the electric field gradient at the nucleus, with the atoms at rest and no spin. η is that tensor's asymmetry, from 0 to 1, and near 1 the sign of C_Q means little. Q is 2.85783 for ²H, −25.58 for ¹⁷O, 772 for ¹¹⁵In, 107 for ⁷¹Ga and 122 for ⁶⁷Zn, in mb (Pyykkö, Mol. Phys. 116, 1328, 2018), the last good to 8%. The cores are frozen, so their polarisation is left out. The atoms described are any H, any hydroxyl's O, the nearest metal to any H on metal and, where electrons are trapped, the nearby metal or pair of metals whose spheres gain most s electrons in r²SCAN. Beside an H, those must also match the metals that hold the electrons in our DFT code. If that leaves no O or no metal, the most changed one is added, which is that within 4 Å whose 1s level the defect moves most, up or down. In, Ga and Zn count as bonded to O within 2.65, 2.35 and 2.5 Å, and to H within 2.45, 2.2 and 2.25, and H to O within 1.3.", "film's_making": "The film is modelled by 8 cubic, periodic and stoichiometric cells of 168 atoms, with no surface and no hydrogen of their own. A learned potential cooled each from a melt, at 10 K/ps from 1,900 to 700 K, at no pressure. r²SCAN relaxed the cells to zero pressure, though a cube keeps a shear stress of about 1 GPa, and aged them: it put a vacancy (neutral, and +2) or a proton at each O, or a hydride beside each metal atom, relaxed, undid that and relaxed again, and kept any form that was over 0.04 eV lower with no O–O or metal–metal bond. A wider search can still find lower ones. A sputtered or ALD film isn't made so, and its structure may differ.", "known_errors": "Against PySCF's r²SCAN with all electrons in 11 small molecules, the gradients at In, Ga and Zn were on average 10 to 12% too small with the usual potentials, and 2 to 4% with semicore ones, which free the next s and p shells. With either they were about 4% too small at O, and 3% too large at H. In four cells of amorphous InGaZnO₄, semicore potentials raised In's by 10%, Ga's by 9% and Zn's by 4%. No value here is corrected for that. In five defects' cells with the usual potentials, a cutoff of 600 eV or four k-points moved an element's in r²SCAN by under 1% on average. No larger cell was tried, and no second code has repeated a film.", "lab_check": "Against seven measured couplings of Zn, Ga and O in crystalline oxides and hydroxides, r²SCAN's median miss was 20%, which misses our bar of 15%, LAK's 20% and HSE06's 18%. r²SCAN's were 20 to 26% too small at three Ga, 43% at the one Zn, and up to 17% too large at three O. With semicore potentials, which we tried afterwards, its median miss was 18%. We found none at In or H, or in a film.", "series": "Quadrupole couplings: oxygen vacancies in amorphous InGaZnO₄", "cell": {"name": "cell 5, site 80", "atoms_with_no_defect": "In24 Ga24 Zn24 O96", "side_Å": 12.84, "film's_density_g/cm³": 5.84}, "charge": "0", "metals_about_the_vacant_site_in_the_perfect_film": "InZn3", "atoms_within_4_Å_of_the_defect_or_described_below,_by_their_numbers_in_this_cell,_xyz_in_Å": "the vacant site: 0.00 0.00 0.00; In 21: -0.30 -1.24 -0.77; Zn 69: -0.27 1.33 -1.42; Zn 71: -1.13 0.81 1.57; Zn 58: 2.11 -0.10 0.76; O 112: 0.96 1.02 1.95; O 152: 1.79 -1.54 -0.56; O 162: -0.79 -0.21 -2.63; O 85: -2.75 0.87 0.45; O 137: -0.88 -3.25 -0.69; O 150: 1.12 2.40 -2.21; O 79: -1.91 -0.52 2.89; O 83: -1.69 2.52 -1.99; O 105: 3.59 0.50 -0.53; O 81: 0.35 3.69 0.45; Ga 40: 1.14 0.30 3.69; Zn 64: 1.42 3.10 1.96; In 23: 3.13 -0.97 -2.17; O 165: 3.28 -1.37 1.73", "nuclei": [{"nucleus": "¹⁷O of atom 112", "is": "the most changed O within 4 Å", "neighbours_(and_how_many_O_each_metal_has)": "Ga at 1.89 Å (4 O), Zn at 2.00 Å (4 O), Zn at 2.12 Å (4 O), Zn at 2.13 Å (4 O)", "from_the_defect_Å": 2.41, "in_the_perfect_film": "Ga at 1.84 Å (4 O), Zn at 2.00 Å (4 O), Zn at 2.10 Å (5 O), Zn at 2.22 Å (5 O)", "moved_from_there_Å": 0.22, "in_the_perfect_film_in_r²SCAN": {"C_Q_MHz": -2.28, "η": 0.3}, "C_Q_MHz": {"r²SCAN": 1.29, "LAK": 1.28, "HSE06": 1.36}, "η": {"r²SCAN": 0.83, "LAK": 0.85, "HSE06": 0.83}}, {"nucleus": "¹¹⁵In of atom 21", "is": "a metal with a share of the trapped electrons", "neighbours": "O at 2.09, 2.12 and 2.19 Å; nearest metal Zn at 2.65 Å", "from_the_defect_Å": 1.49, "in_the_perfect_film": "O at 2.05, 2.08, 2.12, 2.16 and 2.20 Å; nearest metal Zn at 2.96 Å", "moved_from_there_Å": 0.81, "s_electrons_gained_in_r²SCAN": 0.16, "in_the_perfect_film_in_r²SCAN": {"C_Q_MHz": -102, "η": 0.7}, "C_Q_MHz": {"r²SCAN": -229, "LAK": -232, "HSE06": -247}, "η": {"r²SCAN": 0.73, "LAK": 0.66, "HSE06": 0.69}}], "other_atoms_within_4_Å": {"columns": "the atom (and its neighbours), its distance from the defect in Å, C_Q in MHz in the perfect film in r²SCAN, the same here in r²SCAN, LAK and HSE06, and η here in r²SCAN", "rows": ["Zn 69 (3 O, was 4 O) 1.96 -20.7 18.1 18.2 18.2 0.33", "Zn 71 (4 O, was 5 O) 2.10 17.8 -15.7 -16.0 -16.0 0.46", "Zn 58 (4 O, was 5 O) 2.24 20.8 -15.4 -15.9 -16.2 0.77", "O 152 (In3Zn) 2.43 3.22 -2.35 -2.17 -2.39 0.67", "O 162 (In3Zn) 2.76 2.76 2.34 2.09 2.50 0.36", "O 85 (InGaZn) 2.92 5.69 5.82 5.48 6.01 0.52", "O 137 (In3Zn) 3.43 2.14 2.38 2.21 2.44 0.91", "O 150 (Ga2Zn) 3.45 5.11 5.12 4.81 5.33 0.59", "O 79 (InGaZn) 3.51 5.82 5.96 5.64 6.11 0.51", "O 83 (In3Zn) 3.62 -1.95 -2.09 -2.02 -2.16 0.48", "O 105 (In3Zn) 3.66 1.90 2.54 2.38 2.64 0.37", "O 81 (InGaZn) 3.73 3.64 3.49 3.23 3.70 0.59", "Ga 40 (4 O) 3.87 8.8 -9.7 -9.7 -9.9 0.45", "Zn 64 (4 O) 3.93 -8.3 14.9 15.0 15.2 0.75", "In 23 (6 O) 3.93 141 -112 -112 -120 0.67", "O 165 (In2Zn2) 3.96 2.57 3.18 2.98 3.26 0.34"]}, "run_times": ["r²SCAN ground state, with core levels and field gradients, in VASP, 2 runs (167 to 168 atoms): 502 to 1,411 s each on 16 vCPUs (AMD EPYC, Intel Xeon).", "LAK ground state, with core levels and field gradients, in VASP (167 atoms): 817 s on 16 vCPUs (AMD EPYC).", "HSE06 ground state, with core levels and field gradients, in VASP (167 atoms): 3,262 s on 16 vCPUs (Intel Xeon)."]}